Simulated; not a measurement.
{"formula": "Rb2PbCdF6", "space_group": "Fm-3m", "property": "refractive index and optical absorption", "method": {"name": "r²SCAN by independent particles, moved to HSE06's gap, without excitons, local fields, phonons or spin–orbit coupling", "program": "dft", "known_error": "In our tests on 54 crystals with direct gaps over 1.2 eV, it missed the refractive index measured below the gap by 3% on average, while Abbe numbers were about a quarter too high, and absorption near the edge was often only half the measured."}, "notes": ["The onsets share the error of HSE06's gap. In our tests on ten halides of Tl or Pb, HSE06 without spin–orbit coupling missed the measured gap by 0.3 eV on average, either way.", "In our tests on five halides of Tl or Pb, HSE06's gap with the coupling was 0.4 to 1.0 eV narrower than the measured one.", "Coordinates of k are in the reciprocal axes of the conventional cell.", "The remaining notes are on the crystal's structure and ground state.", "Without spin–orbit coupling, the gap in r²SCAN of a halide of Tl or Pb is typically about 10% too narrow.", "With spin–orbit coupling a gap in r²SCAN is usually too narrow, so it needn't be nearer the real one than the gap without."], "caution": "Some of these results are doubtful; see the notes after them.", "values": {"refractive_index_at_long_wavelengths": 1.58, "electronic_permittivity": 2.49, "refractive_index_at_589_nm": 1.6, "abbe_number": 38, "onset_of_direct_absorption_at_1_per_μm_eV": 5.71, "onset_above_band_gap_eV": 0.78, "onset_of_direct_absorption_at_10_per_μm_eV": 5.71, "direct_absorption_at_589_nm_per_μm": 0, "efficiency_of_an_ideal_solar_cell_0.5_μm_thick_by_direct_absorption_percent": 0.0}, "structure": {"cell": {"a": 9.205}, "sites": [["Rb", "8c", 0.25, 0.25, 0.25], ["Pb", "4a", 0, 0, 0], ["Cd", "4b", 0.5, 0.5, 0.5], ["F", "24e", 0.26, 0, 0]], "relaxed_in": "r²SCAN", "starting_structure": "a calculated one from the Alexandria database"}, "ground_state": {"method": "r²SCAN", "program": "dft", "energy_above_hull_meV_per_atom": 33, "magnetic_order": "none"}, "notes_on_the_results": {"notes": ["Every transition is moved up by 0.88 eV, which makes the least direct gap 5.71 eV, as in HSE06. The band gap in HSE06 is 4.93 eV, and without phonons nothing is absorbed between the two.", "The transition across r²SCAN's least direct gap, at a point near k = (0.71, 0.43, 0.33), is allowed: its Kane energy 2|p|²/m is 2.40 eV, as a mean over polarisations.", "Up to 13 eV, the mean ε₂, smoothed by 0.1 eV, has peaks of 3.6 at 5.8 eV, 2.0 at 8.2 eV and 1.2 at 11.8 eV.", "Spin–orbit coupling, which is left out, narrows the least direct gap by 0.27 eV, and may move the onsets by as much."]}, "run_times": {"this_property": ["HSE06 single point with band energies (10 atoms, 3×3×3 k-mesh, bands at 4 k-points): 9 s on 16 vCPUs (Intel Xeon).", "r²SCAN single point with independent-particle optics (10 atoms, 5×5×5 k-mesh, 86 bands, k·p interpolation between the k-points): 15 s on 4 vCPUs (AMD EPYC).", "r²SCAN single point with independent-particle optics (10 atoms, 5×5×5 k-mesh, 1 k-point for the optics, 23 empty bands): 6 s on 4 vCPUs (AMD EPYC).", "Together these used 3.8 vCPU-minutes."]}}